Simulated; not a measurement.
{"formula": "MgAg4Zn2", "space_group": "I4/mmm", "property": "plasma frequency and Fermi velocity", "method": {"name": "r²SCAN", "program": "The DFT code and BoltzTraP2 26.3.1", "known_error": "In our tests on 28 metals, its plasma frequencies missed the measured ones by 13% in the median and were mostly too high, most of all in the magnets Fe and FeSn, at 1.7 and 2.6 times the measured."}, "notes": ["BoltzTraP2 interpolated the bands from 1879 irreducible k-points. The sums over the Fermi surface are at 300 K, without spin–orbit coupling. The plasma frequency is Drude's, unscreened. All electrons are taken to have one mean free path λ, which isn't calculated. Correlations that make electrons heavier are left out."], "values": {"plasma_frequency_eV": 7.36, "rms_fermi_velocity_1e5_m_per_s": 10.7, "resistivity_times_mean_free_path_1e-16_ohm_m2": 10.4, "lowest_plasma_frequency_eV": 7.29, "highest_plasma_frequency_eV": 7.4, "resistivity_times_mean_free_path_along_best_axis_1e-16_ohm_m2": 9.76, "resistivity_times_mean_free_path_along_worst_axis_1e-16_ohm_m2": 10.7}, "structure": {"cell": {"a": 6.772, "c": 5.272}, "sites": [["Mg", "2a", 0, 0, 0], ["Ag", "8h", 0.2959, 0.2959, 0], ["Zn", "4d", 0, 0.5, 0.25]], "relaxed_in": "r²SCAN", "starting_structure": "a calculated one from the Alexandria database"}, "ground_state": {"method": "r²SCAN", "program": "dft", "energy_above_hull_meV_per_atom": 77, "magnetic_order": "none"}, "notes_on_the_results": {"notes": ["The plasma frequency is 7.40 eV in the ab plane and 7.29 along c, with a root mean square of 7.36. On their own k-mesh, these sums have 0.31 states per eV and atom at the Fermi level.", "The resistivity times λ is 10.7 × 10⁻¹⁶ Ω m² in the ab plane and 9.76 along c, with a harmonic mean of 10.4.", "The remaining notes are on the crystal's structure and ground state.", "The crystal's relaxation began in space group C2/m with 7 atoms in the primitive cell, and ended within 0.03 Å of the higher symmetry of space group I4/mmm."]}, "run_times": {"this_property": ["r²SCAN single point with band energies (7 atoms, 360 k-points, bands at 115 k-points): 18 s on 4 vCPUs (AMD EPYC).", "r²SCAN single point with band energies, 7 runs (7 atoms, 360 k-points): from 7 s (bands at 320 k-points) to 17 s (bands at 939 k-points) on 16 vCPUs (AMD EPYC), summing to 87 s.", "BoltzTraP2, band interpolation and Boltzmann transport, 4 runs (7 atoms, 4 bands): from 8 s (115 irreducible k-points) to 28 s (1,879 irreducible k-points) on 4 vCPUs (AMD EPYC), summing to 56 s.", "Together these used 28 vCPU-minutes."]}}